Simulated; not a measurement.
{"formula": "K2Cr4O13", "space_group": "Pc", "property": "spin–orbit splittings at the band edges", "method": {"name": "r²SCAN with spin–orbit coupling", "program": "dft", "known_error": "In our tests on 11 semiconductors with no atom heavier than tellurium, r²SCAN's split-off energies were typically 5% under the measured ones (in Carrier and Wei, arXiv:cond-mat/0403409), while its gaps are usually too narrow, and its spin splittings have had only one test against measurement (Sakano et al., arXiv:1205.3005)."}, "notes": ["The bands, and so the gap, were made self-consistent with spin–orbit coupling, with no atom moved.", "Coordinates of k are in the reciprocal axes of the conventional cell.", "The remaining notes are on the crystal's structure and ground state.", "The gap in r²SCAN is typically 20 to 30% too narrow, by our tests."], "structure": {"cell": {"a": 8.648, "b": 7.507, "c": 9.29, "beta": 93.08}, "sites": [["K", "2a", 0, 0.0967, 0], ["K", "2a", 0.2545, 0.3991, 0.6345], ["Cr", "2a", 0.2888, 0.0671, 0.2767], ["Cr", "2a", 0.6168, 0.3927, 0.9928], ["Cr", "2a", 0.6351, 0.072, 0.232], ["Cr", "2a", 0.9438, 0.4296, 0.3686], ["O", "2a", 0.0912, 0.4401, 0.8872], ["O", "2a", 0.1481, 0.0683, 0.7414], ["O", "2a", 0.2729, 0.238, 0.1739], ["O", "2a", 0.2923, 0.1225, 0.4427], ["O", "2a", 0.467, 0.0479, 0.74], ["O", "2a", 0.4649, 0.3981, 0.8913], ["O", "2a", 0.5982, 0.4704, 0.6179], ["O", "2a", 0.6375, 0.2159, 0.3544], ["O", "2a", 0.6393, 0.1753, 0.0636], ["O", "2a", 0.7793, 0.0558, 0.7544], ["O", "2a", 0.7763, 0.4345, 0.8991], ["O", "2a", 0.9295, 0.3511, 0.208], ["O", "2a", 0.9626, 0.2727, 0.4841]], "relaxed_in": "r²SCAN", "starting_structure": "a measured one from the Crystallography Open Database"}, "values": {"r²SCAN_gap_without_the_coupling_eV": 2.17, "r²SCAN_gap_with_the_coupling_eV": 2.17, "valence_top_at": "near k = (0.5, 0.33, 0)", "conduction_bottom_at": "zone-boundary point k = (0, 0.5, 0)", "valence_spin_splitting_meV": 2, "conduction_spin_splitting_meV": 0, "conduction_spin_splitting_coefficient_α_eV_Å": "under 0.05"}, "ground_state": {"method": "r²SCAN", "program": "dft", "energy_above_hull_meV_per_atom": 22, "magnetic_order": "none"}, "notes_on_the_results": {"notes": ["Without the coupling, neither edge is a threefold level that lies clear of the other bands, so no split-off energy is given.", "Spins at the valence edge: the band's two branches lie 2.0 meV apart. The edge lies 0.140 Å⁻¹ from the zone-boundary point k = (0.5, 0.5, 0), where time reversal makes them meet, and 5.3 meV higher than the band there. That is more than the splitting, so the edge has been moved by something else, and no linear coefficient describes it.", "Spins at the conduction edge: the band's two branches lie within 1 meV of each other. Near the zone-boundary point k = (0, 0.5, 0) they have no splitting that is linear in k, or one with a coefficient under 0.05 eV Å."]}, "run_times": {"this_property": ["r²SCAN+SOC single point with band energies (38 atoms, 3×3×3 k-mesh, with a search for the band edges over many further k-points): 3.8 min on 16 vCPUs (AMD EPYC)."]}}